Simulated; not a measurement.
{"formula": "Am2O2I", "space_group": "C2/m", "property": "relaxed structure and formation energy", "method": {"name": "r²SCAN", "program": "dft", "known_error": "On compounds of Pa to Cm in our tests, with or without rVV10, it missed over 50 measured formation enthalpies by 0.07 to 0.08 eV per atom and 147 volumes by 2.2% on average."}, "notes": ["DFT took every step of the relaxation. No distortion of lower symmetry was looked for, except any that an order of spins or orbitals brings, so the crystal may be unstable against one.", "The values with spin–orbit coupling rest on a further run, with no atom moved and the spins started along c. All the others leave it out. With Pa to Cm we haven't tested the coupling's effect on the formation energy against measurement, and it can differ much between functionals and between programs.", "The hull is built from a list of measured and predicted phases of these elements, in the same method. Most of those were relaxed by a learned potential and then loosely by DFT, which in a few left the potential's cell as it was.", "In our tests the cohesive energies of Th to Cm missed by up to 1 eV per atom.", "The density takes Am's mass number as 243.", "A label such as Am1 counts that element's sites, in the structure's order.", "Our list of phases has no other structure of this formula, so none was compared.", "Nearly all the compounds of Am from which the hull is built are copies of like elements' compounds, so a missing competing phase is likelier than usual.", "A partly filled 5f shell has several states in r²SCAN, and a calculation can end in one that is up to 0.1 eV per atom above the lowest, with another gap and another ranking of the magnetic orders. In our tests, r²SCAN's volumes for metals with moments on americium ran from 4 to 15% too large. In our tests against measurement, r²SCAN bound trivalent americium too weakly, by about 0.8 eV for each Am atom, and tetravalent by 0.4. So it can make americium divalent where it really isn't.", "The moments on americium are the spins alone, without the orbital moment. In trivalent americium, the usual kind, the orbital moment cancels the spin, so americium may really have no moment.", "Americium has no stable isotope, so this crystal is radioactive.", "Without a U, r²SCAN can turn an insulating oxide or halide with moments into a metal.", "r²SCAN can give a metal moments that are too large, or that the real one lacks, and can choose the wrong order."], "caution": "Some of these results are doubtful; see the notes after them.", "structure": {"cell": {"a": 12.848, "b": 4.035, "c": 9.898, "beta": 118.47}, "sites": [["Am", "4i", 0.0191, 0, 0.2825], ["Am", "4i", 0.3411, 0, 0.9403], ["O", "4i", 0.1558, 0, 0.9388], ["O", "4i", 0.4674, 0, 0.8305], ["I", "4i", 0.3274, 0, 0.3773]], "relaxed_in": "r²SCAN", "before_relaxation": {"source": "a guess, made by putting other elements into another crystal's structure, with its cell estimated from like compounds, by learned potentials and a fit to DFT's volumes", "space_group": "C2/m", "cell": {"a": 12.69, "b": 4.013, "c": 9.845, "beta": 118.66}, "sites": [["Am", "4i", 0.0241, 0, 0.2825], ["Am", "4i", 0.3441, 0, 0.9502], ["O", "4i", 0.1521, 0, 0.9354], ["O", "4i", 0.4609, 0, 0.8243], ["I", "4i", 0.3286, 0, 0.3753]]}}, "values": {"formation_energy_eV_per_atom": -2.763, "energy_above_hull_meV_per_atom": 0, "cohesive_energy_eV_per_atom": 5.07, "band_gap_eV": 0.0, "states_at_fermi_level_per_eV_per_atom": 0.41, "unenhanced_sommerfeld_coefficient_mJ_per_K2_per_mol_of_atoms": 0.97, "density_g_per_cm3": 9.5, "volume_Å3_per_atom": 22.55, "magnetic_order": "ferromagnetic", "kind_of_order_is_decided_in_this_method": true, "net_moment_μB_per_formula_unit": 13.0, "formation_energy_with_spin_orbit_eV_per_atom": -2.778, "band_gap_with_spin_orbit_eV": 0.0, "states_at_fermi_level_with_spin_orbit_per_eV_per_atom": 0.94, "dimensions_of_bonding": 3, "is_polar": false, "nearest_neighbours_Å": {"Am–O": 2.27, "Am–I": 3.49}, "neighbours": {"Am1": "3 O (1 at 2.27 and 2 at 2.35 Å) and 5 I (2 at 3.60, 1 at 3.61 and 2 at 3.64 Å) [AmO₃I₅ square antiprism]", "Am2": "5 O (3 at 2.34, 1 at 2.37 and 1 at 2.42 Å) and 2 I at 3.49 Å", "O1": "4 Am (1 at 2.27, 2 at 2.34 and 1 at 2.37 Å)", "O2": "4 Am (1 at 2.34, 2 at 2.35 and 1 at 2.42 Å)", "I": "7 Am at 3.49 to 3.64 Å"}, "shortest_distances_of_other_pairs_Å": {"Am–Am": 3.66}, "lowest_mixture_of_other_formulas": [{"formula": "Am2O3", "space_group": "Ia-3", "share_of_atoms": 0.5, "formation_energy_eV_per_atom": -3.215}, {"formula": "Am4OI6", "space_group": "P6_3mc", "share_of_atoms": 0.367, "formation_energy_eV_per_atom": -1.878, "structure_is_by_analogy": true}, {"formula": "AmO", "space_group": "P6_3mc", "share_of_atoms": 0.133, "formation_energy_eV_per_atom": -2.827, "structure_is_by_analogy": true}], "energy_above_that_mixture_meV_per_atom": -90}, "notes_on_the_results": {"notes": ["The states at the Fermi level are averaged over about 0.1 eV. Its bands overlap so little that this average may be what gives it most of them, so they and the Sommerfeld coefficient are only rough.", "Through its 3 O and 5 I, Am1 shares faces with 4 Am, edges with 9 Am, and corners with 8 Am. Through its 5 O and 2 I, Am2 shares a face with 1 Am, edges with 10 Am, and corners with 4 Am.", "The formation energy is relative to distorted double hcp Am (antiferromagnetic in r²SCAN, unlike the real metal), O₂ molecules and solid I₂.", "The relaxed crystal is itself among the listed phases, one built by analogy with a form of Eu₂O₂Br.", "Any gap is under 0.05 eV, as the valence and conduction bands touch or nearly do. DFT can miss strong correlation in the 5f bands of americium, so the real states at the Fermi level may be quite different.", "Spin–orbit coupling's change in the states at the Fermi level is so large that it may come from a sharp peak in the density of states, and is then unreliable."]}, "run_times": {"relaxation_and_ground_state": ["r²SCAN single point, 10 runs (10 atoms, spin-polarised): from 61 s to 3.4 min (both of those: 108 k-points, light settings) on 4 vCPUs (Intel Xeon), summing to 16 min.", "r²SCAN single point, 25 runs (spin-polarised): from 20 s (20 atoms, 60 k-points, light settings) to 3.4 min (20 atoms, 225 k-points) on 16 vCPUs, summing to 24 min.", "r²SCAN relaxation (10 atoms, 200 k-points, spin-polarised, 6 steps): 2.6 min on 16 vCPUs (Intel Xeon).", "r²SCAN single point with band energies, 3 runs (10 atoms, 450 k-points, spin-polarised): from 57 s (bands at 13 k-points) to 2.5 min (bands at 284 k-points) on 16 vCPUs (Intel Xeon), summing to 4.9 min.", "r²SCAN single point with density of states (10 atoms, 108 k-points, 864-point k-mesh for the density of states, spin-polarised): 66 s on 16 vCPUs (Intel Xeon).", "r²SCAN+SOC single point with density of states (10 atoms, 108 k-points, 864-point k-mesh for the density of states): 5.1 min on 16 vCPUs (Intel Xeon).", "Together these used 11 vCPU-hours."]}}